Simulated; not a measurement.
{"series": "A metal's adatom takes a ligand from the terrace and desorbs (the metal and its face: Ru on Ru(10-10); the atoms of that element that it already has: 2; its other ligands, which are O atoms: 0; the atoms of that element on the cell's terrace: 1)", "what_changes": "the element that it takes", "about": "These values are gathered from the members' own records, and the series may have further members that aren't given here. A pair of members is compared in the methods that have both. The methods disagree on it if two put it in opposite orders, each by more than any stated margin, and it's otherwise too close to tell if one is within that margin. Signs are counted likewise. A percentage is null where the mean size is within the margin. Agreement between methods doesn't show that they're right.", "quantities": [{"quantity": "the barrier to the ligand's uptake, from the lowest earlier minimum, in eV", "methods_and_checks": ["Plane-wave PAW DFT on slabs in the DFT code, with no zero-point terms. A learned potential proposed the structures, r²SCAN+rVV10 converged them, and any other method is a single point on those. This sort of step hasn't been checked against measurements. In a related check of 14 measured bonds of H, O, Cl and I atoms to metals, r²SCAN+rVV10 overbound by a mean 12% (28% in the four with a halogen), where RPBE erred by 5%. The methods' agreement is therefore also counted without them. Each member's path starts from just one arrangement. So a difference of several tenths of an eV, or as much as a barrier itself, may only reflect the side from which the ligand comes, or a missed path."], "members": [{"member": "O", "note": "Its own record lists a doubt. The barrier's saddle is that of the approach across the terrace, with the new bond's atoms still 3.0 Å apart. The barrier counts from before a move of 3.3 Å to the path's start, whose own saddle wasn't located. ", "r²SCAN+rVV10": 0.71, "rev-vdW-DF2": 0.65, "RPBE": 0.57}, {"member": "F", "note": "Its own record lists a doubt.", "r²SCAN+rVV10": 0.58, "rev-vdW-DF2": 0.62, "RPBE": 0.61}, {"member": "Cl", "note": "Its own record lists a doubt.", "r²SCAN+rVV10": 0.46, "rev-vdW-DF2": 0.47, "RPBE": 0.44}], "agreement": {"margin": 0.03, "rev-vdW-DF2 against r²SCAN+rVV10": {"on_each_member's_sign": {"agree": 3, "disagree": 0}, "on_each_pair's_order": {"agree": 2, "disagree": 0, "too_close_to_tell": 1}, "mean_difference": -0.00333, "mean_absolute_difference_as_percent_of_the_mean_size": 6.3, "mean_absolute_difference_in_changes_between_members_as_percent_of_their_mean_size": 40.0}, "RPBE against r²SCAN+rVV10": {"on_each_member's_sign": {"agree": 3, "disagree": 0}, "on_each_pair's_order": {"agree": 2, "disagree": 1}, "mean_difference": -0.0433, "mean_absolute_difference_as_percent_of_the_mean_size": 10.9, "mean_absolute_difference_in_changes_between_members_as_percent_of_their_mean_size": 68.0}}}, {"quantity": "the reaction energy of the ligand's uptake, to the lowest adsorbed product found, in eV", "methods_and_checks": ["Plane-wave PAW DFT on slabs in the DFT code, with no zero-point terms. A learned potential proposed the structures, r²SCAN+rVV10 converged them, and any other method is a single point on those. This sort of step hasn't been checked against measurements. In a related check of 14 measured bonds of H, O, Cl and I atoms to metals, r²SCAN+rVV10 overbound by a mean 12% (28% in the four with a halogen), where RPBE erred by 5%. The methods' agreement is therefore also counted without them."], "members": [{"member": "O", "note": "Its own record lists a doubt.", "r²SCAN+rVV10": 0.64, "rev-vdW-DF2": 0.58, "RPBE": 0.57}, {"member": "F", "note": "Its own record lists a doubt.", "r²SCAN+rVV10": 0.26, "rev-vdW-DF2": 0.27, "RPBE": 0.22}, {"member": "Cl", "note": "Its own record lists a doubt.", "r²SCAN+rVV10": 0.35}]}, {"quantity": "the desorption energy of the lowest adsorbed product found, in eV", "methods_and_checks": ["Plane-wave PAW DFT on slabs in the DFT code, with no zero-point terms. A learned potential proposed the structures, r²SCAN+rVV10 converged them, and any other method is a single point on those. This sort of step hasn't been checked against measurements. In a related check of 14 measured bonds of H, O, Cl and I atoms to metals, r²SCAN+rVV10 overbound by a mean 12% (28% in the four with a halogen), where RPBE erred by 5%. The methods' agreement is therefore also counted without them."], "members": [{"member": "O", "note": "Its own record lists a doubt.", "r²SCAN+rVV10": 6.93, "rev-vdW-DF2": 6.46, "RPBE": 4.84}, {"member": "F", "note": "Its own record lists a doubt.", "r²SCAN+rVV10": 5.11, "rev-vdW-DF2": 5.22, "RPBE": 3.83}, {"member": "Cl", "note": "Its own record lists a doubt.", "r²SCAN+rVV10": 6.95, "rev-vdW-DF2": 6.86, "RPBE": 4.93}], "agreement": {"margin": 0.03, "rev-vdW-DF2 against r²SCAN+rVV10": {"on_each_member's_sign": {"agree": 3, "disagree": 0}, "on_each_pair's_order": {"agree": 2, "disagree": 0, "too_close_to_tell": 1}, "mean_difference": -0.15, "mean_absolute_difference_as_percent_of_the_mean_size": 3.5, "mean_absolute_difference_in_changes_between_members_as_percent_of_their_mean_size": 31.5}, "RPBE against r²SCAN+rVV10": {"on_each_member's_sign": {"agree": 3, "disagree": 0}, "on_each_pair's_order": {"agree": 2, "disagree": 0, "too_close_to_tell": 1}, "mean_difference": -1.8, "mean_absolute_difference_as_percent_of_the_mean_size": 28.4, "mean_absolute_difference_in_changes_between_members_as_percent_of_their_mean_size": 44.0}}}, {"quantity": "the reaction energy, to the product in the gas, in eV", "methods_and_checks": ["Plane-wave PAW DFT on slabs in the DFT code, with no zero-point terms. A learned potential proposed the structures, r²SCAN+rVV10 converged them, and any other method is a single point on those. This sort of step hasn't been checked against measurements. In a related check of 14 measured bonds of H, O, Cl and I atoms to metals, r²SCAN+rVV10 overbound by a mean 12% (28% in the four with a halogen), where RPBE erred by 5%. The methods' agreement is therefore also counted without them."], "members": [{"member": "O", "note": "Its own record lists a doubt.", "r²SCAN+rVV10": 7.58, "rev-vdW-DF2": 7.04, "RPBE": 5.4}, {"member": "F", "note": "Its own record lists a doubt.", "r²SCAN+rVV10": 5.37, "rev-vdW-DF2": 5.5, "RPBE": 4.05}, {"member": "Cl", "note": "Its own record lists a doubt.", "r²SCAN+rVV10": 7.3, "rev-vdW-DF2": 7.29, "RPBE": 5.39}], "agreement": {"margin": 0.03, "rev-vdW-DF2 against r²SCAN+rVV10": {"on_each_member's_sign": {"agree": 3, "disagree": 0}, "on_each_pair's_order": {"agree": 2, "disagree": 1}, "mean_difference": -0.14, "mean_absolute_difference_as_percent_of_the_mean_size": 3.4, "mean_absolute_difference_in_changes_between_members_as_percent_of_their_mean_size": 30.3}, "RPBE against r²SCAN+rVV10": {"on_each_member's_sign": {"agree": 3, "disagree": 0}, "on_each_pair's_order": {"agree": 2, "disagree": 0, "too_close_to_tell": 1}, "mean_difference": -1.8, "mean_absolute_difference_as_percent_of_the_mean_size": 26.7, "mean_absolute_difference_in_changes_between_members_as_percent_of_their_mean_size": 38.9}}}]}